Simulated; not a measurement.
{"formula": "BiMgMnO6", "space_group": "P-1", "property": "refractive index and optical absorption", "method": {"name": "r²SCAN by independent particles, moved to HSE06's gap, without excitons, local fields, phonons or spin–orbit coupling", "program": "dft", "known_error": "We have no test on magnets, and in our tests on 54 other crystals with direct gaps over 1.2 eV, it missed the refractive index measured below the gap by 3% on average."}, "notes": ["HSE06 can hold up moments and open a false gap in a compound that is really a metal, as many with one d electron or a mixed valence are.", "The onsets share the error of HSE06's gap. In our tests on 44 magnetic insulators of 3d metals, HSE06 missed the measured gap, mostly an edge of absorption, by 0.7 eV on average, and was usually too wide.", "Coordinates of k are in the reciprocal axes of the conventional cell.", "The remaining notes are on the crystal's structure and ground state.", "r²SCAN can choose the wrong magnetic order, or give one to a crystal that really has none."], "caution": "Some of these results are doubtful; see the notes after them.", "values": {"refractive_index_at_long_wavelengths": 2.91, "electronic_permittivity": 8.49, "refractive_index_at_589_nm": 2.24, "refractive_index_at_589_nm_by_polarisation": {"nearly perpendicular to the ab plane": 2.38, "at 25° from a": 2.26, "at 26° from b": 2.71}, "birefringence_at_long_wavelengths": 0.986, "birefringence_at_589_nm": 0.459, "abbe_number": null, "onset_of_direct_absorption_at_1_per_μm_eV": 1.35, "onset_above_band_gap_eV": 0.06, "onset_of_direct_absorption_at_10_per_μm_eV": 1.47, "direct_absorption_at_589_nm_per_μm": 28, "efficiency_of_an_ideal_solar_cell_0.5_μm_thick_by_direct_absorption_percent": 31.6}, "structure": {"cell": {"a": 5.194, "b": 9.063, "c": 9.821, "alpha": 65.13, "beta": 75.72, "gamma": 89.09}, "sites": [["Bi", "2i", 0.1127, 0.4565, 0.7543], ["Bi", "2i", 0.3759, 0.0381, 0.2532], ["Mg", "1a", 0, 0, 0], ["Mg", "1e", 0.5, 0.5, 0], ["Mg", "2i", 0.251, 0.2502, 0.5015], ["Mn", "2i", 0.1382, 0.789, 0.7493], ["Mn", "2i", 0.3726, 0.7112, 0.2508], ["O", "2i", 0.0139, 0.6978, 0.6369], ["O", "2i", 0.0151, 0.6535, 0.37], ["O", "2i", 0.0363, 0.9998, 0.6207], ["O", "2i", 0.2143, 0.8918, 0.8646], ["O", "2i", 0.2275, 0.5831, 0.8687], ["O", "2i", 0.23, 0.2674, 0.1237], ["O", "2i", 0.267, 0.235, 0.8789], ["O", "2i", 0.2785, 0.9163, 0.1303], ["O", "2i", 0.2907, 0.6129, 0.1307], ["O", "2i", 0.4685, 0.8004, 0.3724], ["O", "2i", 0.4735, 0.5026, 0.3807], ["O", "2i", 0.4894, 0.8458, 0.6296]], "relaxed_in": "r²SCAN", "starting_structure": "a calculated one from the Alexandria database"}, "ground_state": {"method": "r²SCAN", "program": "dft", "energy_above_hull_meV_per_atom": 193, "magnetic_order": "ferrimagnetic"}, "notes_on_the_results": {"notes": ["Every transition is moved up by 0.97 eV, which makes the least direct gap 1.33 eV, as in HSE06. The band gap in HSE06 is 1.29 eV, and without phonons nothing is absorbed between the two.", "The transition across r²SCAN's least direct gap, at the zone-boundary point k = (0.5, 0.5, 0.5), is weak: its Kane energy 2|p|²/m is 0.06 eV, as a mean over polarisations. No transition at that point up to 3.0 eV higher has a mean Kane energy of 1 eV.", "Some polarisation reaches 1 per μm at 1.33 eV, and at 1.45 eV all of them do, a spread of 0.12 eV. The first polarisation lies at 6° from c and the last at 47° from b, 85° apart.", "Up to 8 eV, the mean ε₂, smoothed by 0.1 eV, has peaks of 12 at 1.7 eV and 6.1 at 4.8 eV.", "Light of 589 nm lies above the direct gap, so the index there is the real part of a complex one, which we haven't tested and which can change fast with the wavelength. The mean index doesn't rise from 656 nm to 486, where it is 2.54 and 1.90, so it has no Abbe number.", "Sunlight (AM1.5G) offers 36.1 mA/cm² above the band gap of 1.29 eV, of which a film 500 nm thick on a mirror, with no reflection at its front, absorbs 34.7. With only the radiative loss of a perfect absorber with that gap, a film's efficiency would be 31.6%. That is as uncertain as the absorption near the edge.", "The shift exceeds the gap that it corrects, so the strength of the absorption near the edge is uncertain. Where that absorption is strong, the index is uncertain too, even at long wavelengths. In a magnet one shift for all transitions is crude, and those within an ion's own shell, which colour many such crystals, are missing. If p, d or f levels of Bi form a band edge, spin–orbit coupling mixes them, which can brighten a weak or forbidden transition, though not one that parity forbids, and can shrink the spread between polarisations.", "The remaining notes are on the crystal's structure and ground state.", "The crystal's relaxation began in space group P-31c with 18 atoms in the primitive cell, and didn't keep that symmetry.", "Against the structure on which the magnetic orders were first compared, the lowest one's relaxation strains the crystal by up to 3.4% and shifts atoms by up to 0.14 Å.", "The ground state's band edges weren't searched for again with spin–orbit coupling, so its gap with that may be too wide.", "Without a U, the gap in r²SCAN of a compound with moments on an open d shell can be several times too narrow."]}, "run_times": {"this_property": ["HSE06 single point with band energies (36 atoms, 24 k-points, bands at 7 k-points, spin-polarised): 2.6 min on 16 vCPUs (AMD EPYC).", "r²SCAN single point with independent-particle optics (36 atoms, 300 k-points, 268 bands, k·p interpolation between the k-points, spin-polarised): 7.5 min on 16 vCPUs (AMD EPYC).", "r²SCAN single point with independent-particle optics (36 atoms, 300 k-points, 1 k-point for the optics, 61 empty bands, spin-polarised): 6.3 min on 16 vCPUs (AMD EPYC).", "Together these used 4.4 vCPU-hours."]}}